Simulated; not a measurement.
{"material": "rutile TiO₂ with 1 Al for Ti and 1 interstitial Li in 8 formula units, in the lowest arrangement found, stress-free", "wanted": "its permittivity, soft modes and gap, as a capacitor's dielectric", "series": ["rutile TiO₂ with 1 Al for Ti in 8 formula units, made neutral, in the lowest arrangement found, stress-free: what makes it neutral changes", "rutile TiO₂ with n times 1 Al for Ti and 1 interstitial Li, in the lowest arrangement found, stress-free: the share changes", "rutile TiO₂ with 1 M for Ti and 1 interstitial Li in 8 formula units, in the lowest arrangement found, stress-free: M changes"], "method": "Plane-wave PAW DFT in VASP 6.6.1 (a patched build, r10), at 0 K and without spin, in a neutral periodic cell, Ti₇AlLiO₁₆. It has a cutoff of 600 eV, mostly the GW potentials, a correction for Pulay stress, and 16 k-points, moved a quarter of a step off Γ. The learned potential PET-MAD relaxed all 3 distinct arrangements of the added and missing atoms. It then searched for distortions from 40 shaken starts, and PBEsol relaxed its lowest 3 minima and went on from the lowest. Each functional relaxed the atoms and the lattice itself, and went on downhill wherever a vibration at Γ was unstable, alone or with a strain, whose stiffness was taken from the learned potential. So only distortions with this cell's period were tried. Force constants are by central differences: along all 72 directions in PBEsol, and along the soft and polar ones (11 in r²SCAN+rVV10 and 15 in the LDA) in the others, with PBEsol's between the rest. Optical permittivities and Born charges are by perturbation theory, which VASP doesn't have for meta-GGAs. So each permittivity that is labelled r²SCAN+rVV10 has that functional's structure and forces, but PBEsol's optical part and Born charges on that structure. For fields of 1 MV/cm, the atoms are relaxed at fixed strain under the field's forces on their zero-field Born charges, with the symmetry that the field leaves. Gaps are on a finer mesh through Γ. A hybrid's is for the r²SCAN+rVV10 structure, as PBEsol's gap there plus the hybrid's change from it on a coarse mesh. The dielectric-dependent hybrid is PBE0 with its share of exact exchange set to 1 over PBEsol's mean optical permittivity there.", "definitions": "Permittivities are relative and at fixed strain, for one domain with classical ions at 0 K, and have no part from moving walls, hopping defects or carriers. a, b and c are the conventional axes of the ideal rutile structure, as this cell deforms them. Where it shears them, values along a, b and c are along the three perpendicular directions that lie nearest to them. A mean is a third of the trace. A numerical range is for every force constant being 0.1 eV/Å² stiffer or softer, and a permittivity is given as over a value where a direction that carries a dipole is too flat to resolve. The permittivity between two fields is the change in electric displacement over the change in field, each applied to the relaxed cell. An axis's soft mode is the lowest transverse vibration that gives at least a tenth of the ions' permittivity along it, or else the one that gives most. Where several give about a tenth, a slight change in the forces can change which that is. A negative frequency is an imaginary one. A polar distortion is one that allows a polarisation which the ions on their ideal sites wouldn't, and may be only a dopant's off-centring. Shifts are from the nearest ideal sites, less the anions' mean shift. Their polarisation has no part from the electrons, and includes that of the atoms that move around a dopant or vacancy, which isn't ferroelectricity. Space groups hold within 0.012 Å, and coordinations are Hoppe's effective ones. A cell's framework is the bonds of the cations on Ti's sites, up to 1.3 times each one's mean length. The cell counts as its phase while it keeps most of the ideal framework's bonds, gains few others, and keeps roughly its shape, so it may be tilted, distorted, or rebuilt around a dopant.", "known_errors": ["Against measurements, where the first method is judged by marks that were set beforehand. In these checks alone, a cell with any polar distortion counts as having a 1/ε of 0, since none of the measured crystals is ferroelectric.", "1/ε of rutile, anatase, SnO₂ and GeO₂ at room temperature, in r²SCAN+rVV10, PBEsol and the LDA: 7 values are off by a mean 27%, 31% and 21%, or with signs −23%, −31% and −19% (mark 20%). That misses.", "1/ε of rutile, titanates and BaZrO₃ under 50 K, in r²SCAN+rVV10, PBEsol and the LDA: 6 values are off by a mean 32%, 49% and 31%, or with signs −27%, −49% and −2.7% (mark 20%). That misses.", "1/ε between undoped oxides or their axes, in r²SCAN+rVV10, PBEsol and the LDA: 20 changes are off by 23%, 24% and 26% of their mean size (mark 50%); the sign is right in 20, 20 and 20 of 20 (mark 80%). That passes. Scored again afterwards, with each polar cell's own permittivity: 20 changes are off by 24%, 26% and 26% of their mean size; the sign is right in 20, 19 and 20 of 20.", "1/ε with doping or alloying, in rutile, perovskites and MgO, where Al in rutile has only a sign, in r²SCAN+rVV10, PBEsol and the LDA: 7 changes are off by 132%, 122% and 136% of their mean size (mark 50%); the sign is right in 8, 5 and 7 of 10 (mark 80%). That misses. Scored again afterwards, with each polar cell's own permittivity: 7 changes are off by 62%, 72% and 63% of their mean size; the sign is right in 8, 6 and 7 of 10.", "SrTiO₃'s permittivity between ±1 MV/cm at room temperature, from a fit that is probably extrapolated, and which of two directions in rutile a field lowers more, in r²SCAN+rVV10, PBEsol and the LDA: 1 value is off by 39%, 54% and 17%, or with signs 39%, 54% and 17% (mark 30%); the sign is right in 1, 1 and 1 of 1 (mark 100%). That misses.", "Undoped oxides' soft modes at room temperature, in r²SCAN+rVV10, PBEsol and the LDA: 11 values are off by a mean 17%, 27% and 15%, or with signs −14%, −27% and −9% (mark 15%). That misses.", "Undoped oxides' lattice constants at room temperature, in r²SCAN+rVV10, PBEsol and the LDA: 12 values are off by a mean 0.2%, 0.3% and 1.2%, or with signs −0.2%, −0.3% and −1.2% (mark 0.5%). That passes.", "Undoped oxides' optical permittivity, which for the first method is PBEsol's on its structure, in r²SCAN+rVV10, PBEsol and the LDA: 7 values are off by a mean 15%, 16% and 15%, or with signs 15%, 16% and 15% (mark 10%). That misses.", "Undoped oxides' gaps, mostly optical ones, in HSE06, the dielectric-dependent hybrid, r²SCAN+rVV10, PBEsol and the LDA: 18 values are off by a mean 8%, 6%, 29%, 42% and 40%, or with signs −2.6%, 3.0%, −29%, −42% and −40% (mark 10%); 11 changes are off by 38%, 20%, 38%, 48% and 43% of their mean size (mark 50%); the sign is right in 10, 11, 10, 9 and 10 of 11 (mark 80%). That passes.", "Undoped rutile TiO₂ is much too soft here. Its permittivity in r²SCAN+rVV10 is about 270 along a and 440 along c, against a measured 90 and 167 at room temperature, and 115 and 251 at 4 K (Samara and Peercy). So it probably turns polar too readily with strain or dopants. In PBEsol even the stress-free crystal distorts, by its vibration at (½, ½, ¼), which the real one doesn't.", "A ferroelectric cell's permittivity is that of one frozen domain. So a dopant or strain that makes it more polar can lower it here, and yet raise it at room temperature, by bringing the Curie point nearer. No such permittivity has a check against measurements.", "A finer k-mesh moved a soft mode's force constant by up to 0.1 eV/Å² in rutile, anatase and SrTiO₃, which is about 3% of a permittivity of 100, and 30% of one of 1,000. Equivalent axes can differ by as much. Four cases were repeated whole on finer meshes, which moved their gaps by under 1%.", "In the first 63 repeats in Quantum ESPRESSO, with other potentials, PBEsol's 1/ε differed by a median 3%. Soft crystals differed more: KTaO₃'s permittivity was about 330 here and 2,500 there, and BaO's 109 and 75.", "A doped cell is one arrangement, and not an average over them. So the arrangement, and the cell's shape, can decide the sign of a change, and of a trend with the share.", "The learned potential slightly favours polar forms. Of the first 135 cells that were searched again from another seed, two ended lower, by 1 and 4 meV per formula unit. "], "doubts": ["Some of these results are doubtful; see the notes after them."], "static_permittivity_along_a_b_c": {"r²SCAN+rVV10": [54.5, 70.6, 101], "PBEsol": [53.8, 68.5, 118], "LDA": [64.1, 84.5, 107]}, "mean_static_permittivity": {"r²SCAN+rVV10": 75.4, "PBEsol": 80.0, "LDA": 85.1}, "principal_static_permittivities": {"r²SCAN+rVV10": [54.1, 70.8, 101], "PBEsol": [51.8, 70.0, 118], "LDA": [61.7, 86.0, 108]}, "optical_permittivity_along_a_b_c": {"PBEsol on the r²SCAN+rVV10 structure": [6.24, 6.38, 7.49], "PBEsol": [6.14, 6.26, 7.42], "LDA": [6.41, 6.55, 7.61]}, "along c (the most polarisable axis in PBEsol)": {"static_permittivity's_numerical_range": {"r²SCAN+rVV10": [97.0, 107], "PBEsol": [111, 126], "LDA": [103, 111]}, "permittivity_between_fields_of_±1_MV_per_cm": {"r²SCAN+rVV10": 100.0, "PBEsol": 116, "LDA": 106}, "polarisation_gained_in_each_field_uC_per_cm2": {"r²SCAN+rVV10": [8.42, 9.1], "PBEsol": [9.71, 10.66], "LDA": [8.83, 9.72]}, "energy_stored_in_each_field_J_per_cm3": {"r²SCAN+rVV10": [4.1, 4.58], "PBEsol": [4.73, 5.36], "LDA": [4.29, 4.89]}}, "soft_mode_along_a_b_c_per_cm": {"r²SCAN+rVV10": [184, 103, 136], "PBEsol": [183, 101, 115], "LDA": [109, 91, 130]}, "its_share_of_the_ions'_permittivity": {"r²SCAN+rVV10": [0.15, 0.24, 0.14], "PBEsol": [0.15, 0.25, 0.11], "LDA": [0.15, 0.18, 0.13]}, "the_cell's_lowest_and_highest_optical_vibration_per_cm": {"PBEsol": [68, 805]}, "gap_eV": {"r²SCAN+rVV10": 2.5, "PBEsol": 2.13, "LDA": 2.08, "HSE06": 3.72, "dielectric-dependent hybrid": 3.51}, "dielectric-dependent_hybrid's_share_of_exact_exchange": 0.149, "space_group": {"r²SCAN+rVV10": "P1, with a polar distortion", "PBEsol": "P1, with a polar distortion", "LDA": "P1, with a polar distortion"}, "a_b_c_A": {"r²SCAN+rVV10": [4.559, 4.667, 2.925], "PBEsol": [4.579, 4.677, 2.917], "LDA": [4.512, 4.632, 2.896]}, "angles_deg": {"r²SCAN+rVV10": [90.0, 90.1, 89.5], "PBEsol": [90.0, 90.1, 89.4], "LDA": [90.0, 90.1, 89.7]}, "volume_per_formula_unit_A3": {"r²SCAN+rVV10": 31.12, "PBEsol": 31.23, "LDA": 30.27}, "mean_polar_shift_of_Ti_along_a_b_c_A": {"r²SCAN+rVV10": [-0.047, 0.001, 0.017], "PBEsol": [-0.047, 0.007, 0.019], "LDA": [-0.046, -0.002, 0.017]}, "polarisation_of_the_ions'_shifts_by_formal_charges_uC_per_cm2": {"r²SCAN+rVV10": 6.1, "PBEsol": 6.4, "LDA": 6.3}, "what_explains_them_in_r²SCAN+rVV10": {"by_element": {"Ti": {"mean_bond_A": 1.945, "shortest_bond_A": 1.827, "coordination": 5.6, "largest_shift_A": 0.22, "mean_PBEsol_born_charge_along_a_b_c_e": [5.5, 5.78, 6.91]}, "Al": {"mean_bond_A": 1.908, "shortest_bond_A": 1.856, "coordination": 5.7, "largest_shift_A": 0.14, "mean_PBEsol_born_charge_along_a_b_c_e": [3.46, 3.49, 4.11]}, "O": {"largest_shift_A": 0.15, "mean_PBEsol_born_charge_along_a_b_c_e": [-2.68, -2.81, -3.35]}, "Li": {"mean_bond_A": 1.906, "shortest_bond_A": 1.813, "coordination": 4.7, "largest_shift_A": 0.19, "mean_PBEsol_born_charge_along_a_b_c_e": [0.93, 1.03, 1.13]}}, "framework's_bonds": {"ideal": 48, "lost": 0, "new": 0}, "valence_edge": {"over_the_mean_potential_at_the_oxygen_cores_eV": 122.6, "elements'_shares": {"O": 0.97}}, "conduction_edge": {"over_the_mean_potential_at_the_oxygen_cores_eV": 125.09, "elements'_shares": {"Ti": 0.92, "O": 0.08}}}, "changes": {"from": "rutile TiO₂, stress-free", "1000 over the mean static permittivity": {"r²SCAN+rVV10": 10.2, "PBEsol": 10.4, "LDA": 7.6, "methods_agree_on_the_sign": "yes"}, "the permittivity between fields of ±1 MV/cm along the most polarisable axis": {"r²SCAN+rVV10": -204.0, "PBEsol": -299.0, "LDA": -166.0, "methods_agree_on_the_sign": "yes"}, "the gap, in eV": {"r²SCAN+rVV10": 0.29, "PBEsol": 0.26, "LDA": 0.24, "HSE06": 0.32, "dielectric-dependent hybrid": 0.51, "methods_agree_on_the_sign": "yes"}}, "r²SCAN+rVV10_structure": {"cell_A": [[4.578, 4.687, -0.002], [4.54, -4.648, -0.003], [-4.556, -0.02, -5.847]], "fractional_positions": {"Ti": "0.4040 0.8773 0.7553; 0.0962 0.6034 0.2450; 0.8475 0.3627 0.7345; 0.2260 0.2505 0.5024; 0.0180 0.9949 0.9946; 0.7617 0.7421 0.4955; 0.4810 0.5010 0.0001", "Al": "0.6382 0.1388 0.2447", "O": "0.3600 0.1796 0.7494; 0.3854 0.5706 0.7482; 0.0583 0.7398 0.5055; 0.4435 0.7657 0.4932; 0.1316 0.3201 0.2492; 0.1064 0.9294 0.2505; 0.2006 0.5241 0.0117; 0.8901 0.0719 0.7502; 0.8643 0.6780 0.7490; 0.5520 0.2267 0.4854; 0.9405 0.2619 0.4944; 0.6205 0.4285 0.2489; 0.3161 0.9921 0.0163; 0.6984 0.0146 0.0013; 0.6445 0.8232 0.2504; 0.7977 0.4832 0.9915", "Li": "0.3923 0.8950 0.2827"}}, "notes_on_the_results": {"doubts": ["In r²SCAN+rVV10, PBEsol and the LDA the cell is polar, so its permittivity may be a frozen ferroelectric's, and far from that at room temperature."]}, "run_times": ["a search with the learned potential PET-MAD, 2 runs (25 atoms): 115 to 167 s each on 16 vCPUs (AMD EPYC).", "PBEsol relaxation in VASP, 7 runs (25 atoms): 143 to 844 s each on 16 vCPUs (AMD EPYC).", "PBEsol forces on displaced atoms in VASP, 14 runs (25 atoms): 638 to 1,398 s each on 16 vCPUs (AMD EPYC, Intel Xeon).", "r²SCAN+rVV10 relaxation in VASP, 2 runs (25 atoms): 785 to 1,282 s each on 16 vCPUs (AMD EPYC, Intel Xeon).", "PBEsol permittivity and Born charges by perturbation theory in VASP, 3 runs (25 atoms): 702 to 1,191 s each on 16 vCPUs (AMD EPYC).", "r²SCAN+rVV10 forces on displaced atoms in VASP, 9 runs (25 atoms): 489 to 956 s each on 16 vCPUs (AMD EPYC, Intel Xeon).", "r²SCAN+rVV10 relaxation under constant forces in VASP, 2 runs (25 atoms): 865 to 1,473 s each on 16 vCPUs (AMD EPYC).", "r²SCAN+rVV10 levels on a fine mesh in VASP (25 atoms): 352 s on 16 vCPUs (Intel Xeon).", "PBEsol relaxation under constant forces in VASP, 2 runs (25 atoms): 219 to 347 s each on 16 vCPUs (AMD EPYC, Intel Xeon).", "PBEsol levels on a fine mesh in VASP, 3 runs (25 atoms): 162 to 381 s each on 16 vCPUs (AMD EPYC, Intel Xeon).", "LDA relaxation in VASP, 2 runs (25 atoms): 160 to 476 s each on 16 vCPUs (AMD EPYC).", "LDA forces on displaced atoms in VASP, 5 runs (25 atoms): 150 to 758 s each on 16 vCPUs (AMD EPYC).", "LDA permittivity and Born charges by perturbation theory in VASP (25 atoms): 638 s on 16 vCPUs (Intel Xeon).", "LDA relaxation under constant forces in VASP, 2 runs (25 atoms): 301 to 322 s each on 16 vCPUs (AMD EPYC).", "LDA levels on a fine mesh in VASP (25 atoms): 270 s on 16 vCPUs (AMD EPYC).", "HSE06 single point in VASP, 2 runs (25 atoms): 430 to 546 s each on 32 vCPUs (AMD EPYC, Intel Xeon).", "dielectric-dependent hybrid single point in VASP (25 atoms): 316 s on 32 vCPUs (Intel Xeon)."]}